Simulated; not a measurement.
{"material": "Sr₀.₅Ca₀.₅SnO₃/YScO₃ on SrTiO₃(001)", "family": "junctions of perovskite oxides", "design": {"substrate": "SrTiO3", "face": "001", "first": "Sr0.5Ca0.5SnO3", "second": "YScO3"}, "junction": "Sr₀.₅Ca₀.₅SnO₃/YScO₃ on SrTiO₃(001)", "structure": "perovskite", "substrate": "SrTiO₃", "face": "(001)", "method": {"program": "dft", "version": "0.2.0 for most permittivities and relaxations of superlattices", "settings": "PAW at 520 eV. Each layer is relaxed in r²SCAN as a strained bulk crystal. Its band edges are those of a dielectric-dependent hybrid, which is PBE0 with its share of exact exchange set once to the inverse of the layer's electronic permittivity in r²SCAN. r²SCAN adds the shifts from a finer k-mesh and from spin–orbit coupling. The potentials at the atoms of an r²SCAN superlattice line up the two layers, whose middles are held while the interfaces relax, and the barriers are the mean of its two interfaces'."}, "check_against_measurements": {"summary": "The barrier for holes was compared with five measured junctions (Schafranek et al., 2011; Treske et al., 2015; Baniecki et al., 2017; Kim et al., 2019; Hoffmann et al., 2026), which are too few for a verdict. Two of the five are photoemission values that their authors think 0.3 and 0.4 eV too small, and two more junctions were left out since laboratories disagree. Its mean error was 0.58 eV in a value, more than the measured values' mean size of 0.34 eV, and 0.43 eV in a change between two junctions, which beats predicting no change (0.73 eV) only through one of the five. Two barriers calculated as 1.1 eV were measured as 0.16 and 0.30 eV, and one calculated as −0.54 eV as 0.15 eV. HSE06, which hadn't been chosen beforehand, did better on the same five, with 0.37 eV in a value and 0.16 eV in a change. The barrier for electrons did worse than predicting no change, with a mean error of 1.2 eV on six junctions, whose values were derived from valence offsets and gaps, or from tunnelling fits that their authors call underestimates (Kim et al., 2017 and 2019; Cho et al., 2021). Alloys and the gaps are unchecked.", "properties": {"barrier for holes": {"bar": "missed, with too few cases, an error in a change of 0.43 eV, against a bar of 0.35 and 0.73 for predicting no change, and an error in a value of 0.58 eV, against a bar of 0.17", "least_change_taken_as_resolved": "0.75 eV"}}, "failed": {"barrier for electrons": "an error in a change of 0.83 eV, against a bar of 0.13 and 0.27 for predicting no change"}}, "warnings": "An alloy is one small ordered cell, the interfaces are undoped, and the atoms don't vibrate. Whether a layer could be grown, or would relax its strain, separate or take another structure, is untested. Each bulk layer keeps a centre of inversion, so a ferroelectric is calculated unpolarised. The superlattice's free planes can polarise. In five junctions with a titanate, barring their moves in the plane changed the r²SCAN line-up by up to 0.05 eV. Relaxed in the DFT code's r²SCAN, eleven alloys' lattice constants lay from 0.1% below to 0.8% above the interpolated ones, so an alloy's strains can be out by that much. Two B cations in equal amounts are in rock-salt order, whose gap may be far from a random alloy's. The layers share an AO plane at one interface and a BO₂ plane at the other, and the barriers are the mean of the two. Those planes leave no charge even where the cations' valences differ, so any electron gas is left out.", "definitions": "The barrier for electrons is the second layer's conduction edge less the first's, and that for holes is the first's valence edge less the second's. Of the four methods, the last is the result, and the only one that the check against measurements speaks of. The substrate only sets the lattice in the plane. Strain is positive under tension, against a lattice that in an alloy is interpolated linearly between calculated ones.", "barriers_from_the_first_layer_into_the_second_eV": {"r²SCAN": {"electrons": 2.389, "holes": -0.627}, "HSE06": {"electrons": 2.813, "holes": -0.724}, "dielectric-dependent hybrid": {"electrons": 2.742, "holes": -0.893}, "that hybrid with spin–orbit coupling": {"electrons": 2.738, "holes": -0.902}}, "calculated_alignment": "staggered (type II)", "layers": [{"material": "Sr₀.₅Ca₀.₅SnO₃", "is_an_ordered_model_of_an_alloy": true, "strains_along_the_cell_vectors_in_the_plane_percent": [-2.37, -2.37], "principal_strains_in_the_plane_percent": [-2.37, -2.37], "strain_along_the_growth_percent": 2.28, "mean_bonds_A": {"Sn–O": 2.047}, "mean_B_O_B_angles_degrees": {"in the plane": 149.7, "across the plane": 155.8}, "electronic_permittivity_r2scan": 3.9, "share_of_exact_exchange": 0.256, "orbitals_of_the_edges_r2scan": {"valence": {"O 2p": 0.991}, "conduction": {"O 2s": 0.253, "O 2p": 0.2, "Sn 5s": 0.42, "Sr 5s": 0.06, "Ca 4s": 0.059}}, "gap_eV": {"r²SCAN": 3.253, "HSE06": 4.205, "dielectric-dependent hybrid": 4.995, "that hybrid with spin–orbit coupling": 4.999}, "structure_before_relaxing_A": {"symbols": ["O", "O", "O", "O", "O", "O", "O", "O", "O", "O", "O", "O", "Sn", "Sn", "Sn", "Sn", "Sr", "Ca", "Sr", "Ca"], "cell": [[5.524, 0.0, 0.0], [0.0, 5.524, 0.0], [0.0, 0.0, 8.116893]], "positions": [[1.2429, 1.5191, -0.202938], [4.0049, 1.2429, 0.202938], [1.5191, 4.2811, -0.202938], [4.2811, 4.0049, 0.202938], [0.276179, 0.0, 2.029223], [2.485821, 2.762, 2.029223], [1.2429, 1.5191, 4.261385], [4.0049, 1.2429, 3.855509], [1.5191, 4.2811, 4.261385], [4.2811, 4.0049, 3.855509], [-0.276179, 0.0, 6.08767], [3.038179, 2.762, 6.08767], [0.0, 0.0, 0.0], [2.762, 2.762, 0.0], [0.0, 0.0, 4.058447], [2.762, 2.762, 4.058447], [2.762, 0.0, 2.029223], [0.0, 2.762, 2.029223], [2.762, 0.0, 6.08767], [0.0, 2.762, 6.08767]]}, "structure_after_relaxing_A": {"symbols": ["O", "O", "O", "O", "O", "O", "O", "O", "O", "O", "O", "O", "Sn", "Sn", "Sn", "Sn", "Sr", "Ca", "Sr", "Ca"], "cell": [[5.524, 0.0, 0.0], [0.0, 5.524, 0.0], [0.0, 0.0, 8.183198]], "positions": [[1.078487, 1.681029, 7.777971], [3.851863, 1.094575, 0.235888], [1.672137, 4.429425, 7.94731], [4.445513, 3.842971, 0.405227], [0.345582, 0.229112, 2.045799], [2.300622, 2.757235, 2.045799], [1.078487, 1.681029, 4.496825], [3.851863, 1.094575, 3.855711], [1.672137, 4.429425, 4.327487], [4.445513, 3.842971, 3.686372], [5.178418, -0.229112, 6.137398], [3.223378, 2.766765, 6.137398], [0.0, 0.0, -0.0], [2.762, 2.762, -0.0], [0.0, 0.0, 4.091599], [2.762, 2.762, 4.091599], [2.805162, -0.191471, 2.045799], [-0.01867, 2.559614, 2.045799], [2.718838, 0.191471, 6.137398], [0.01867, 2.964386, 6.137398]]}}, {"material": "YScO₃", "is_an_ordered_model_of_an_alloy": false, "strains_along_the_cell_vectors_in_the_plane_percent": [-0.9, -0.9], "principal_strains_in_the_plane_percent": [-0.9, -0.9], "strain_along_the_growth_percent": 1.2, "mean_bonds_A": {"Sc–O": 2.094}, "mean_B_O_B_angles_degrees": {"in the plane": 141.0, "across the plane": 137.8}, "electronic_permittivity_r2scan": 4.34, "share_of_exact_exchange": 0.23, "orbitals_of_the_edges_r2scan": {"valence": {"O 2p": 0.965, "Y 4p": 0.006, "Y 4d": 0.026}, "conduction": {"O 2p": 0.058, "Sc 3d": 0.841, "Y 4d": 0.101}}, "gap_eV": {"r²SCAN": 5.015, "HSE06": 6.294, "dielectric-dependent hybrid": 6.843, "that hybrid with spin–orbit coupling": 6.835}, "structure_before_relaxing_A": {"symbols": ["O", "O", "O", "O", "O", "O", "O", "O", "O", "O", "O", "O", "Sc", "Sc", "Sc", "Sc", "Y", "Y", "Y", "Y"], "cell": [[5.524, 0.0, 0.0], [0.0, 5.524, 0.0], [0.0, 0.0, 7.925734]], "positions": [[1.2429, 1.5191, -0.198139], [4.0049, 1.2429, 0.198139], [1.5191, 4.2811, -0.198139], [4.2811, 4.0049, 0.198139], [0.276206, 0.0, 1.981434], [2.485794, 2.762, 1.981434], [1.2429, 1.5191, 4.161006], [4.0049, 1.2429, 3.764728], [1.5191, 4.2811, 4.161006], [4.2811, 4.0049, 3.764728], [-0.276206, 0.0, 5.944301], [3.038206, 2.762, 5.944301], [0.0, 0.0, 0.0], [2.762, 2.762, 0.0], [0.0, 0.0, 3.962867], [2.762, 2.762, 3.962867], [2.762, 0.0, 1.981434], [0.0, 2.762, 1.981434], [2.762, 0.0, 5.944301], [0.0, 2.762, 5.944301]]}, "structure_after_relaxing_A": {"symbols": ["O", "O", "O", "O", "O", "O", "O", "O", "O", "O", "O", "O", "Sc", "Sc", "Sc", "Sc", "Y", "Y", "Y", "Y"], "cell": [[5.524, 0.0, 0.0], [0.0, 5.524, 0.0], [0.0, 0.0, 7.977825]], "positions": [[1.083969, 1.679674, 7.428888], [3.845969, 1.082326, 0.548937], [1.678031, 4.441674, 7.428888], [4.440031, 3.844326, 0.548937], [0.709903, 0.29932, 1.994456], [2.052097, 3.06132, 1.994456], [1.083969, 1.679674, 4.537849], [3.845969, 1.082326, 3.439976], [1.678031, 4.441674, 4.537849], [4.440031, 3.844326, 3.439976], [4.814097, -0.29932, 5.983369], [3.471903, 2.46268, 5.983369], [-0.0, 0.0, 0.0], [2.762, 2.762, 0.0], [0.0, -0.0, 3.988913], [2.762, 2.762, 3.988913], [2.865009, -0.308366, 1.994456], [-0.103009, 2.453634, 1.994456], [2.658991, 0.308366, 5.983369], [0.103009, 3.070366, 5.983369]]}}], "superlattice": {"thicknesses_A": {"Sr₀.₅Ca₀.₅SnO₃": 22.5, "YScO₃": 25.9}, "atoms_held": [1, 3, 6, 8, 11, 14, 17, 20, 23, 26, 29, 31, 34, 36, 39, 42, 45, 48, 51, 53, 56, 59, 63, 66, 70, 73, 76, 79, 82, 85, 89, 92, 95, 98, 102, 105, 108, 111, 115, 118], "structure_before_relaxing_A": {"symbols": ["O", "O", "O", "O", "O", "O", "O", "O", "O", "O", "O", "O", "O", "O", "O", "O", "O", "O", "O", "O", "O", "O", "O", "O", "O", "O", "O", "O", "O", "O", "O", "O", "O", "Sn", "Sn", "Sn", "Sn", "Sn", "Sn", "Sn", "Sn", "Sn", "Sn", "Sn", "Sr", "Sr", "Sr", "Ca", "Ca", "Ca", "Sr", "Sr", "Ca", "Ca", "Ca", "O", "O", "O", "O", "O", "O", "O", "O", "O", "O", "O", "O", "O", "O", "O", "O", "O", "O", "O", "O", "O", "O", "O", "O", "O", "O", "O", "O", "O", "O", "O", "O", "O", "O", "O", "O", "O", "O", "O", "Sc", "Sc", "Sc", "Sc", "Sc", "Sc", "Sc", "Sc", "Sc", "Sc", "Sc", "Sc", "Sc", "Y", "Y", "Y", "Y", "Y", "Y", "Y", "Y", "Y", "Y", "Y", "Y", "Y"], "cell": [[5.524, 0.0, 0.0], [0.0, 5.524, 0.0], [0.0, 0.0, 48.431726]], "positions": [[1.078487, 1.681029, 48.026499], [1.078487, 1.681029, 7.777971], [1.078487, 1.681029, 15.961169], [3.851863, 1.094575, 8.419086], [3.851863, 1.094575, 16.602284], [1.672137, 4.429425, 48.195838], [1.672137, 4.429425, 7.94731], [1.672137, 4.429425, 16.130508], [4.445513, 3.842971, 8.588425], [4.445513, 3.842971, 16.771623], [0.345582, 0.229112, 2.045799], [0.345582, 0.229112, 10.228997], [0.345582, 0.229112, 18.412195], [2.300622, 2.757235, 2.045799], [2.300622, 2.757235, 10.228997], [2.300622, 2.757235, 18.412195], [1.078487, 1.681029, 4.496825], [1.078487, 1.681029, 12.680023], [1.078487, 1.681029, 20.863221], [3.851863, 1.094575, 3.855711], [3.851863, 1.094575, 12.038909], [3.851863, 1.094575, 20.222107], [1.672137, 4.429425, 4.327487], [1.672137, 4.429425, 12.510685], [1.672137, 4.429425, 20.693883], [4.445513, 3.842971, 3.686372], [4.445513, 3.842971, 11.86957], [4.445513, 3.842971, 20.052768], [5.178418, 5.294888, 6.137398], [5.178418, 5.294888, 14.320596], [3.223378, 2.766765, 6.137398], [3.223378, 2.766765, 14.320596], [3.223378, 2.766765, 22.503794], [0.0, 0.0, 0.0], [0.0, 0.0, 8.183198], [0.0, 0.0, 16.366396], [2.762, 2.762, 8.183198], [2.762, 2.762, 16.366396], [0.0, 0.0, 4.091599], [0.0, 0.0, 12.274797], [0.0, 0.0, 20.457995], [2.762, 2.762, 4.091599], [2.762, 2.762, 12.274797], [2.762, 2.762, 20.457995], [2.805162, 5.332529, 2.045799], [2.805162, 5.332529, 10.228997], [2.805162, 5.332529, 18.412195], [5.50533, 2.559614, 2.045799], [5.50533, 2.559614, 10.228997], [5.50533, 2.559614, 18.412195], [2.718838, 0.191471, 6.137398], [2.718838, 0.191471, 14.320596], [0.01867, 2.964386, 6.137398], [0.01867, 2.964386, 14.320596], [0.01867, 2.964386, 22.503794], [1.083969, 1.679674, 23.949314], [1.083969, 1.679674, 31.927139], [1.083969, 1.679674, 39.904964], [3.845969, 1.082326, 25.047188], [3.845969, 1.082326, 33.025013], [3.845969, 1.082326, 41.002838], [3.845969, 1.082326, 0.548937], [1.678031, 4.441674, 23.949314], [1.678031, 4.441674, 31.927139], [1.678031, 4.441674, 39.904964], [4.440031, 3.844326, 25.047188], [4.440031, 3.844326, 33.025013], [4.440031, 3.844326, 41.002838], [4.440031, 3.844326, 0.548937], [0.709903, 0.29932, 26.492707], [0.709903, 0.29932, 34.470532], [0.709903, 0.29932, 42.448357], [2.052097, 3.06132, 26.492707], [2.052097, 3.06132, 34.470532], [2.052097, 3.06132, 42.448357], [1.083969, 1.679674, 29.0361], [1.083969, 1.679674, 37.013925], [1.083969, 1.679674, 44.99175], [3.845969, 1.082326, 27.938227], [3.845969, 1.082326, 35.916052], [3.845969, 1.082326, 43.893877], [1.678031, 4.441674, 29.0361], [1.678031, 4.441674, 37.013925], [1.678031, 4.441674, 44.99175], [4.440031, 3.844326, 27.938227], [4.440031, 3.844326, 35.916052], [4.440031, 3.844326, 43.893877], [4.814097, 5.22468, 22.503795], [4.814097, 5.22468, 30.48162], [4.814097, 5.22468, 38.459445], [4.814097, 5.22468, 46.43727], [3.471903, 2.46268, 30.48162], [3.471903, 2.46268, 38.459445], [3.471903, 2.46268, 46.43727], [0.0, 0.0, 24.498251], [0.0, 0.0, 32.476076], [0.0, 0.0, 40.453901], [2.762, 2.762, 24.498251], [2.762, 2.762, 32.476076], [2.762, 2.762, 40.453901], [2.762, 2.762, -0.0], [0.0, 0.0, 28.487164], [0.0, 0.0, 36.464989], [0.0, 0.0, 44.442814], [2.762, 2.762, 28.487164], [2.762, 2.762, 36.464989], [2.762, 2.762, 44.442814], [2.865009, 5.215634, 26.492707], [2.865009, 5.215634, 34.470532], [2.865009, 5.215634, 42.448357], [5.420991, 2.453634, 26.492707], [5.420991, 2.453634, 34.470532], [5.420991, 2.453634, 42.448357], [2.658991, 0.308366, 22.503795], [2.658991, 0.308366, 30.48162], [2.658991, 0.308366, 38.459445], [2.658991, 0.308366, 46.43727], [0.103009, 3.070366, 30.48162], [0.103009, 3.070366, 38.459445], [0.103009, 3.070366, 46.43727]]}, "structure_after_relaxing_A": {"symbols": ["O", "O", "O", "O", "O", "O", "O", "O", "O", "O", "O", "O", "O", "O", "O", "O", "O", "O", "O", "O", "O", "O", "O", "O", "O", "O", "O", "O", "O", "O", "O", "O", "O", "Sn", "Sn", "Sn", "Sn", "Sn", "Sn", "Sn", "Sn", "Sn", "Sn", "Sn", "Sr", "Sr", "Sr", "Ca", "Ca", "Ca", "Sr", "Sr", "Ca", "Ca", "Ca", "O", "O", "O", "O", "O", "O", "O", "O", "O", "O", "O", "O", "O", "O", "O", "O", "O", "O", "O", "O", "O", "O", "O", "O", "O", "O", "O", "O", "O", "O", "O", "O", "O", "O", "O", "O", "O", "O", "O", "Sc", "Sc", "Sc", "Sc", "Sc", "Sc", "Sc", "Sc", "Sc", "Sc", "Sc", "Sc", "Sc", "Y", "Y", "Y", "Y", "Y", "Y", "Y", "Y", "Y", "Y", "Y", "Y", "Y"], "cell": [[5.524, 0.0, 0.0], [0.0, 5.524, 0.0], [0.0, 0.0, 48.431726]], "positions": [[1.115153, 1.582361, 47.902994], [1.078487, 1.681029, 7.777971], [1.077747, 1.677126, 15.976088], [3.851863, 1.094575, 8.419086], [3.869351, 1.112585, 16.64063], [1.644147, 4.387715, 47.928847], [1.672137, 4.429425, 7.94731], [1.668936, 4.423144, 16.109162], [4.445513, 3.842971, 8.588425], [4.435253, 3.846133, 16.762589], [0.369061, 0.219406, 2.036671], [0.345582, 0.229112, 10.228997], [0.39598, 0.201353, 18.425914], [2.30976, 2.787941, 2.062192], [2.300622, 2.757235, 10.228997], [2.255471, 2.808149, 18.442062], [1.071187, 1.678681, 4.499103], [1.078487, 1.681029, 12.680023], [1.174254, 1.59973, 20.960804], [3.85816, 1.095252, 3.842606], [3.851863, 1.094575, 12.038909], [3.88147, 1.106663, 20.107649], [1.661412, 4.424292, 4.359584], [1.672137, 4.429425, 12.510685], [1.725866, 4.456354, 20.914918], [4.445004, 3.847869, 3.706452], [4.445513, 3.842971, 11.86957], [4.48689, 3.830115, 19.976236], [5.170594, 5.298879, 6.144859], [5.178418, 5.294888, 14.320596], [3.223334, 2.757918, 6.136612], [3.223378, 2.766765, 14.320596], [3.355559, 2.53596, 22.441403], [-0.02684, -0.030123, 0.002364], [0.0, 0.0, 8.183198], [0.004564, -0.010298, 16.375282], [2.762, 2.762, 8.183198], [2.753274, 2.762667, 16.375831], [0.000641, -0.002376, 4.100927], [0.0, 0.0, 12.274797], [-0.008775, -0.010884, 20.480421], [2.756297, 2.760432, 4.08673], [2.762, 2.762, 12.274797], [2.810993, 2.77496, 20.474884], [2.807173, 5.310621, 2.058863], [2.805162, 5.332529, 10.228997], [2.81246, 5.317718, 18.41001], [5.535635, 2.553287, 2.115109], [5.50533, 2.559614, 10.228997], [5.475047, 2.513386, 18.37077], [2.71996, 0.194278, 6.141103], [2.718838, 0.191471, 14.320596], [0.018062, 2.968363, 6.137781], [0.01867, 2.964386, 14.320596], [0.084991, 3.010876, 22.536669], [1.152713, 1.639104, 23.96168], [1.083969, 1.679674, 31.927139], [1.088235, 1.677718, 39.903804], [3.881045, 1.084887, 24.945364], [3.845969, 1.082326, 33.025013], [3.858302, 1.088706, 41.011833], [3.770236, 0.952236, 0.21108], [1.776576, 4.499168, 23.996969], [1.678031, 4.441674, 31.927139], [1.677761, 4.438008, 39.900148], [4.463379, 3.851246, 25.025832], [4.440031, 3.844326, 33.025013], [4.438913, 3.849711, 41.007319], [4.582925, 3.717808, 0.376636], [0.723581, 0.29575, 26.480589], [0.709903, 0.29932, 34.470532], [0.72947, 0.298453, 42.446957], [2.064535, 3.065373, 26.477979], [2.052097, 3.06132, 34.470532], [2.049098, 3.062404, 42.446914], [1.101395, 1.669972, 29.03214], [1.083969, 1.679674, 37.013925], [1.091035, 1.667898, 45.010891], [3.865751, 1.094813, 27.879511], [3.845969, 1.082326, 35.916052], [3.867399, 1.079025, 43.903906], [1.671776, 4.428121, 29.04336], [1.678031, 4.441674, 37.013925], [1.697936, 4.437874, 45.007281], [4.447928, 3.847769, 27.916069], [4.440031, 3.844326, 35.916052], [4.444473, 3.8461, 43.889948], [4.894123, 5.287955, 22.434315], [4.812782, 5.225473, 30.47276], [4.814097, 5.22468, 38.459445], [4.868382, 5.214578, 46.428127], [3.478918, 2.45794, 30.472127], [3.471903, 2.46268, 38.459445], [3.446418, 2.490869, 46.412278], [0.062634, -0.013959, 24.488157], [0.0, 0.0, 32.476076], [0.007083, -0.000835, 40.451175], [2.753977, 2.776784, 24.491152], [2.762, 2.762, 32.476076], [2.761836, 2.762293, 40.454411], [2.832643, 2.73847, 0.029307], [0.006988, -0.000232, 28.470532], [0.0, 0.0, 36.464989], [0.039025, -0.015919, 44.423324], [2.773486, 2.765928, 28.47137], [2.762, 2.762, 36.464989], [2.757497, 2.759729, 44.440211], [2.890359, 5.223642, 26.424646], [2.865009, 5.215634, 34.470532], [2.888919, 5.212191, 42.455683], [5.430539, 2.454038, 26.465457], [5.420991, 2.453634, 34.470532], [5.417372, 2.449483, 42.447532], [2.699779, 0.338585, 22.548285], [2.654439, 0.306358, 30.476259], [2.658991, 0.308366, 38.459445], [2.689423, 0.316808, 46.462271], [0.112318, 3.070541, 30.468717], [0.103009, 3.070366, 38.459445], [0.091038, 3.030617, 46.469952]]}}, "run_times": ["r²SCAN relaxation of a strained layer in the DFT code, 4 runs (20 atoms): 39 to 98 s each on 16 vCPUs (AMD EPYC, Intel Xeon).", "r²SCAN bands and permittivity of a strained layer in the DFT code, 2 runs (20 atoms): 51 to 127 s each on 16 vCPUs (AMD EPYC).", "r²SCAN, HSE06, dielectric-dependent hybrid and spin–orbit levels of a strained layer in the DFT code, 2 runs (20 atoms): 94 to 114 s each on 16 vCPUs (AMD EPYC).", "r²SCAN relaxation of the superlattice (120 atoms): 138 s on 16 vCPUs (AMD EPYC)."]}